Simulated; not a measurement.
{"formula": "WO2F2", "space_group": "Pmc2_1", "property": "electronic permittivity and Born charges", "method": {"name": "HSE06 perturbation theory, with the ions held, on the structure from r²SCAN+rVV10", "program": "dft", "known_error": "In our tests of HSE06 on 19 crystals without moments, the electronic permittivity was typically 2% from the measured one, and at worst 35% too low."}, "notes": ["The indices and the reflectance, at normal incidence, hold well below the gap and above the vibrations, and the polarisability is by Clausius and Mossotti's relation. A single permittivity is a mean over directions, and the single index and the reflectance follow from the mean electronic permittivity. The principal indices are listed lowest first, and the birefringence is their spread.", "Tensors have x along a and y in the plane of a and b, and a Born tensor is that of the atom at its site's listed position, with a row for each direction of the field. An element's sites are numbered in the structure's order.", "The structure's stability wasn't tested in HSE06.", "The values leave out spin–orbit coupling.", "The remaining notes are on the crystal's structure and ground state.", "The gap in r²SCAN+rVV10 is typically 20 to 30% too narrow, by our tests."], "values": {"electronic_permittivity": 2.53, "refractive_index": 1.59, "principal_refractive_indices": [1.371, 1.68, 1.7], "birefringence": 0.329, "reflectance_below_the_gap": 0.052, "electronic_polarisability_Å3_per_formula_unit": 7.75, "electronic_permittivity_tensor": [[1.88, 0, 0], [0, 2.82, 0], [0, 0, 2.89]], "born_charges_e": [{"site": "W", "mean": 6.4, "tensor": [[3.75, 0, 0], [0, 7.53, -0.18], [0, -0.72, 7.93]]}, {"site": "O1", "mean": -2.34, "tensor": [[-0.45, 0, 0], [0, -1.0, 0.45], [0, 0.62, -5.56]]}, {"site": "O2", "mean": -2.22, "tensor": [[-0.44, 0, 0], [0, -5.23, -0.18], [0, -0.59, -1.0]]}, {"site": "F", "mean": -0.92, "tensor": [[-1.43, -0.17, 0.16], [-0.23, -0.65, 0.08], [0.22, 0.05, -0.68]]}]}, "structure": {"cell": {"a": 6.459, "b": 3.878, "c": 7.67}, "sites": [["W", "2a", 0, 0.0539, 0], ["O", "2a", 0, 0.0052, 0.2284], ["O", "2a", 0, 0.496, 0.481], ["F", "4c", 0.2798, 0.0186, 0.4654]], "relaxed_in": "r²SCAN+rVV10", "starting_structure": "a calculated one from the Materials Project"}, "ground_state": {"method": "r²SCAN+rVV10", "program": "dft", "energy_above_hull_meV_per_atom": 60, "magnetic_order": "none"}, "notes_on_the_results": {"notes": ["Light that passes straight through the layers has indices of 1.680 and 1.700, which differ by 0.020.", "The remaining notes are on the crystal's structure and ground state.", "The crystal lies 60 meV per atom above another structure of this formula, one from the Materials Project in space group Cmcm."]}, "run_times": {"this_property": ["HSE06 single point (10 atoms, 16 k-points): 7 s on 16 vCPUs (AMD EPYC).", "HSE06 DFPT permittivity and Born charges with their ground state (10 atoms, 16 k-points, 128-point k-mesh for the field's response in a reduced basis, 240-point k-mesh for the sum of the electric susceptibility, 12-point k-mesh for the exact exchange in that response): 33 min on 16 vCPUs (Intel Xeon).", "Together these used 8.9 vCPU-hours."]}}